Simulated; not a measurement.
{"formula": "Y3MgCo2", "space_group": "P4/mmm", "property": "plasma frequency and Fermi velocity", "method": {"name": "r²SCAN", "program": "The DFT code and BoltzTraP2 26.3.1", "known_error": "In our tests on 28 metals, its plasma frequencies missed the measured ones by 13% in the median and were mostly too high, most of all in the magnets Fe and FeSn, at 1.7 and 2.6 times the measured."}, "notes": ["BoltzTraP2 interpolated the bands from 385 irreducible k-points. The sums over the Fermi surface are at 300 K, without spin–orbit coupling. The plasma frequency is Drude's, unscreened. All electrons are taken to have one mean free path λ, which isn't calculated. Correlations that make electrons heavier are left out.", "These are the figures of the magnetic order that is given, and can change much with that order.", "The remaining notes are on the crystal's structure and ground state.", "r²SCAN can give a metal moments that are too large, or that the real one lacks, and can choose the wrong order."], "structure": {"cell": {"a": 3.426, "c": 11.499}, "sites": [["Y", "1a", 0, 0, 0], ["Y", "2g", 0, 0, 0.2895], ["Mg", "1d", 0.5, 0.5, 0.5], ["Co", "2h", 0.5, 0.5, 0.1524]], "relaxed_in": "r²SCAN", "starting_structure": "a calculated one from the Alexandria database"}, "values": {"plasma_frequency_eV": 3.62, "rms_fermi_velocity_1e5_m_per_s": 5.1, "resistivity_times_mean_free_path_1e-16_ohm_m2": 21.0, "lowest_plasma_frequency_eV": 3.21, "highest_plasma_frequency_eV": 3.81, "resistivity_times_mean_free_path_along_best_axis_1e-16_ohm_m2": 18.8, "resistivity_times_mean_free_path_along_worst_axis_1e-16_ohm_m2": 27.3, "spin_polarisation_of_current_percent": 69}, "ground_state": {"method": "r²SCAN", "program": "dft", "energy_above_hull_meV_per_atom": 0, "magnetic_order": "ferromagnetic"}, "notes_on_the_results": {"notes": ["The plasma frequency is 3.81 eV in the ab plane and 3.21 along c, with a root mean square of 3.62.", "The resistivity times λ is 18.8 × 10⁻¹⁶ Ω m² in the ab plane and 27.3 along c, with a harmonic mean of 21.0.", "The mean plasma frequency is 3.33 eV for the majority spin and 1.42 eV for the minority spin, which add in squares. In these sums the two spins have 0.29 and 0.15 states per eV and atom, with root-mean-square velocities of 5.75 and 3.46 × 10⁵ m/s. With one relaxation time, the current's spin polarisation is 69%, in favour of the majority spin."]}, "run_times": {"this_property": ["r²SCAN single point with band energies, 5 runs (6 atoms, 800 k-points, spin-polarised): from 15 s (bands at 70 k-points) to 19 s (bands at 385 k-points) on 16 vCPUs (AMD EPYC), summing to 85 s.", "BoltzTraP2, band interpolation and Boltzmann transport, 3 runs (6 atoms, 10 bands): from 7 s (70 irreducible k-points) to 8 s (385 irreducible k-points) on 4 vCPUs (AMD EPYC), summing to 22 s.", "Together these used 24 vCPU-minutes."]}}